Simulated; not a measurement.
{"film": "amorphous TiSi₂O₆", "gas": "CH₄", "method": "Plane-wave PAW DFT in VASP 6.6.1, at Γ, in fixed periodic cells with one neutral molecule or atom of the gas. The learned potential PET-MAD-S 1.6, with D3, proposed the sites and paths, and chose the optimiser's steps. Any structure here was then relaxed on r²SCAN+rVV10's own forces, with a cutoff of 400 eV and VASP's standard PAW datasets for most non-metals. Those settings also gave the vibrations, and leave multiple bonds such as N₂'s about 1% too long. Energies are single points at those structures, with more accurate datasets and a cutoff of 600 eV, in r²SCAN+rVV10, rev-vdW-DF2, PBE0-D3(BJ) and r²SCAN. The last lacks long-range dispersion, and any of them may prefer another site or path than the first's. Spin is assumed to be absent. Energies have no zero-point or thermal term, unless they say so.", "cells": "The film is modelled by 5 periodic cells, with no surface, which were chosen from 8 for a low energy and a wide gap. They were quenched from the melt, with springs to keep hot anions from pairing: 3 by the learned potential NEP89, under 1 GPa, at a median of about 10 K/ps and 2 by the learned potential PET-MAD-S 1.6 at a median of about 300 K/ps. The learned potential PET-MAD-S 1.6 then annealed each briefly and kept whichever of 210 or more local disturbances lowered it, and r²SCAN+rVV10 relaxed it to zero stress. This case tried 5 of them, with their atoms relaxed again in VASP.", "check_against_measurements": "This case has no verdict of its own. r²SCAN+rVV10's medians, with zero-point energy, were compared with measurements by marks that were set beforehand. Plain, melt-quenched amorphous SiO₂ passes, against silica glass. For He, Ne, H₂, O₂, Ar and N₂ the barriers to diffusion are off by 0.11 eV (14%) on average, and the permeabilities, at 200 to 1,000 °C, by a factor of 5. With Kr too, the permeabilities' activation energies are off by 0.16 eV (19%). Ar's barriers are too high, and O₂'s and N₂'s too low. SiO₂ of ordinary density that was built by bond switching is too open: its permeabilities are about 30 times too high, and their activation energies just miss their mark of 25%. A looser set of four barriers to diffusion, whose real films may differ from these cells, is off by 44%, and misses its mark of 35%. He's in amorphous ZrSiO₄ is within 1%, and water's is too low by under 10% in SiO₂ and by about a quarter in porous SiCOH, but H₂'s in hydrogenated carbon is six times too high. Against membranes that probably have pores or defects, with no mark, the activation energies of He and H₂ in SiC:H are six to eight times too high, and in the most methylated SiCOH, He's is about 20% too high and CO₂'s a third of the measured one. So a deposited film may pass a gas far more easily than these cells do.", "known_errors": "These are of the barrier to permeation in r²SCAN+rVV10, with percentages of the values' mean size. A case's cells scatter by 0.42 eV (37%) on average, as a standard deviation, so a median of five is itself rough. In cells of 22 films, nearly all of light elements, eight k-points or single points in a second code (our DFT code) each moved it by under 0.01 eV (under 1%) on average. Relaxing at the final settings moved it by 0.02 eV (1%), mostly through one cell that fell by a fifth. In the learned potential, eight copies of the cell with one molecule lowered it by 0.04 eV (3%) on average, and by up to 0.12 eV, in the 20 that converged. A harder search from another seed gave the same value, to 0.03 eV, in 24 of 28 cells, a lower one in two, a higher one in one, and no path in one. ", "film_alone": {"atoms_in_a_cell": {"O": 72, "Si": 24, "Ti": 12}, "density_g_per_cm3": 2.49, "median_gap_at_Γ_eV": {"r²SCAN+rVV10": 3.71, "rev-vdW-DF2": 3.31, "PBE0-D3(BJ)": 5.78, "r²SCAN": 3.71}}, "definitions": "A cell's path is the lowest that was found on which the gas can go on without end, in any one direction, through the periodic film. A window is a narrow place between two voids, and a top is a maximum of the energy along a path. The barrier to permeation is the highest top's energy minus the free gas's, and is negative where the whole path lies below that. The barrier to diffusion is that top's energy minus the cell's lowest site's, for a gas that has come to equilibrium among the sites. The gas has to stay whole, with no new covalent bond, though it may bind to a metal's ion, and H₂O, NH₃, HF and H₂ to any cation. Nothing here includes pinholes, cracks, grain boundaries, pores wider than a cell or transport after a reaction, any of which can carry far more in a real film. The potential searched the windows, dropping any hop in which the gas reacts, and it alone shows that a path joins up. DFT converged those of its tops that could be the highest, and their rivals, and then relaxed to both sides of the highest. A ring is a loop of the film's bonds at that top. The gas is followed in straight lines from the top to the minima on both sides, and may cross the smallest ring well before or after the top, which counts only if that ring is still whole. A larger ring is also named if one was found around the gas at the top. A top's lowest vibration is taken for the one along the path, and is left out. The gas's vibrations are harmonic, with the film held. One whose force constant is negative or under 0.05 eV/Å² is listed as soft, and is raised to that wherever it's used. The film's strain energy is that of its atoms as they stand, with the gas taken away, minus the relaxed film's. Two of the film's atoms count as bonded up to 0.33 Å beyond their covalent radii's sum, but not a metal to a metal, Si or Ge, nor two cations that only share an edge. A bond is listed as broken or made only if their distance also changes by more than 0.5 Å.", "cells_with_a_value": 5, "doubts": ["Some of these results are doubtful; see the notes after them."], "median_barrier_to_permeation_eV": {"r²SCAN+rVV10": 1.8, "rev-vdW-DF2": 1.91, "PBE0-D3(BJ)": 1.79, "r²SCAN": 2.11}, "methods_with_dispersion_agree_on_that": {"on_the_sign": true, "spread_eV": 0.12, "as_a_percent_of_r²SCAN+rVV10's": 7}, "median_barrier_to_diffusion_eV": {"r²SCAN+rVV10": 1.9, "rev-vdW-DF2": 2.07, "PBE0-D3(BJ)": 1.96, "r²SCAN": 1.94}, "r²SCAN+rVV10's_medians_with_the_gas's_zero-point_energy_eV": {"permeation": 1.94, "diffusion": 2.01}, "rough_permeability": {"about": "By transition-state theory at each cell's highest top alone: (kT/h) × (q_top/q_gas) × exp(−E/kT) × L²/(3V) ÷ RT. E is the barrier to permeation with no zero-point energy, L the path's repeat and V the cell's volume. q_top is the partition function of the gas's vibrations there, less the lowest, and q_gas the free ideal gas's in a unit volume, both from the bottoms of their wells. Every method takes r²SCAN+rVV10's vibrations. For a dilute gas, the flux through a film is this times the difference in pressure, divided by the thickness. It leaves out other paths and tops, tunnelling, the film's own motion and any change in the film on heating. It's therefore uncertain by a power of ten at best, and by many where the barrier is high, the film is cold or the cells differ.", "median_log10_of_mol_per_m_s_Pa": {"25 °C": {"r²SCAN+rVV10": -47.8, "rev-vdW-DF2": -49.7, "PBE0-D3(BJ)": -47.7, "r²SCAN": -53.0}, "200 °C": {"r²SCAN+rVV10": -35.8, "rev-vdW-DF2": -37.0, "PBE0-D3(BJ)": -35.7, "r²SCAN": -39.1}, "400 °C": {"r²SCAN+rVV10": -29.7, "rev-vdW-DF2": -30.5, "PBE0-D3(BJ)": -29.6, "r²SCAN": -32.0}, "900 °C": {"r²SCAN+rVV10": -23.3, "rev-vdW-DF2": -23.8, "PBE0-D3(BJ)": -23.3, "r²SCAN": -24.7}}, "r²SCAN+rVV10's_in_each_cell": {"25 °C": [-49.2, -40.9, -48.9, -47.8, -43.1], "200 °C": [-36.8, -31.4, -36.4, -35.8, -32.9], "400 °C": [-30.5, -26.5, -30.1, -29.7, -27.7], "900 °C": [-24.1, -21.4, -23.5, -23.3, -22.2]}}, "by_cell": {"cell 1": {"search": "The potential tried 74 windows and relaxed 57 hops among 30 sites, in 46,383 force calls. The path repeats after 11.8 Å. DFT was run at 1 of its 2 tops, and at 4 of rival paths.", "highest_top": {"energy_above_the_free_gas_eV": {"r²SCAN+rVV10": 1.84, "rev-vdW-DF2": 1.92, "PBE0-D3(BJ)": 1.89, "r²SCAN": 2.15}, "r²SCAN+rVV10": {"it_is": "a converged saddle", "zero-point_energy_above_the_free_gas's_eV": 0.17, "gas's_wavenumbers_per_cm": [350, 360, 480, 530, 560, 1330, 1370, 1380, 1570, 1590, 3040, 3160, 3240, 3310], "gas's_bonds_Å": [1.075, 1.076, 1.088, 1.089], "nearest_contacts_Å": "H···O 2.07, H···O 2.22, H···O 2.26, H···O 2.29, H···O 2.32, H···O 2.37", "gas's_Bader_charge": 0.01, "from_its_centre_to_the_untouched_film's_nearest_atom_Å": 1.81, "film's_largest_move_Å": "O 0.79", "film's_strain_energy_eV": 0.8, "film's_bonds_changed": "none", "gas's_atoms_from_its_centre_Å": "C 0.00 0.00 0.00; H -0.33 0.56 -0.87; H 1.01 0.33 0.16; H -0.06 -1.07 -0.16; H -0.57 0.21 0.90", "film's_atoms_within_4_Å_of_that_centre": "O -2.15 -0.79 -1.19; O 0.51 2.03 1.68; Ti -2.70 0.67 -0.27; O -1.80 2.11 0.39; O 0.28 -1.71 -2.26; O 0.97 -1.81 1.99; O 2.16 -1.88 -0.27; O 2.55 0.21 1.53; Si 2.33 -1.40 1.27; Si 1.85 -1.54 -1.81; Si -1.35 -1.52 -2.39; O 2.50 -0.06 -2.03; Si -0.69 3.00 1.14; Si 2.03 1.66 2.10; O -1.50 -2.65 2.07; Si -0.10 -2.61 2.87; O -3.75 0.03 1.04"}}, "barrier_to_diffusion_eV": {"r²SCAN+rVV10": 2.17, "rev-vdW-DF2": 2.19, "PBE0-D3(BJ)": 2.22, "r²SCAN": 2.2}, "the_step_across_that_top_in_r²SCAN+rVV10": {"gas's_move_Å": 6.3, "film's_largest_move_Å": 0.6, "smallest_ring_found_that_the_gas_passes_through": "TiSi₅O₆", "top_above_the_minima_on_its_two_sides,_at_the_relaxations'_settings_eV": [2.18, 2.15]}}, "cell 2": {"search": "The potential tried 74 windows and relaxed 61 hops among 39 sites, in 46,502 force calls. The path repeats after 16.5 Å. DFT was run at 4 of its 9 tops, and at 12 of rival paths.", "highest_top": {"energy_above_the_free_gas_eV": {"r²SCAN+rVV10": 1.42, "rev-vdW-DF2": 1.46, "PBE0-D3(BJ)": 1.63, "r²SCAN": 1.73}, "r²SCAN+rVV10": {"it_is": "a converged saddle", "zero-point_energy_above_the_free_gas's_eV": 0.13, "gas's_wavenumbers_per_cm": [180, 270, 370, 510, 600, 1250, 1340, 1390, 1520, 1590, 2990, 3120, 3160, 3360], "gas's_bonds_Å": [1.07, 1.088, 1.091, 1.097], "nearest_contacts_Å": "H···O 1.99, H···Ti 2.19, H···O 2.32, H···O 2.36, H···O 2.40, H···O 2.42", "gas's_Bader_charge": 0.02, "from_its_centre_to_the_untouched_film's_nearest_atom_Å": 1.8, "film's_largest_move_Å": "O 1.00", "film's_strain_energy_eV": 1.0, "film's_bonds_changed": {"made": {"Ti–O": 1}}, "gas's_atoms_from_its_centre_Å": "C 0.00 0.00 0.00; H -0.63 0.89 -0.03; H -0.43 -0.94 -0.37; H 0.22 -0.19 1.04; H 0.87 0.21 -0.58", "film's_atoms_within_4_Å_of_that_centre": "Ti -2.05 -0.04 -1.55; O -2.64 -0.22 0.23; O -0.63 0.60 -2.57; O 2.76 0.75 -0.27; O 2.22 -1.79 -0.45; O -1.57 1.43 2.17; Si 2.96 -0.71 0.46; O 2.35 -0.83 1.94; Si -2.61 0.23 1.80; O 0.06 -3.21 -0.76; O 0.95 1.52 2.85; O 1.98 0.39 -2.86; O -2.18 -1.02 2.74; Si 1.64 -3.08 -1.17; Si 0.58 0.86 -3.58; Si 3.12 0.97 -1.87; Si -0.56 1.98 3.31; O -3.13 1.29 -1.94; O 0.41 -2.87 2.63; Ti 2.02 0.17 3.41"}}, "barrier_to_diffusion_eV": {"r²SCAN+rVV10": 1.73, "rev-vdW-DF2": 1.7, "PBE0-D3(BJ)": 1.96, "r²SCAN": 1.78}, "the_step_across_that_top_in_r²SCAN+rVV10": {"gas's_move_Å": 3.9, "film's_largest_move_Å": 1.3, "smallest_ring_found_that_the_gas_passes_through": "Ti₂Si₅O₇", "top_above_the_minima_on_its_two_sides,_at_the_relaxations'_settings_eV": [0.2, 1.66]}}, "cell 3": {"search": "The potential tried 73 windows and relaxed 43 hops among 32 sites, in 38,528 force calls. The path repeats after 16.3 Å. DFT was run at 2 of its 8 tops, and at 4 of rival paths.", "highest_top": {"energy_above_the_free_gas_eV": {"r²SCAN+rVV10": 1.86, "rev-vdW-DF2": 2.03, "PBE0-D3(BJ)": 1.85, "r²SCAN": 2.18}, "r²SCAN+rVV10": {"it_is": "a converged saddle", "zero-point_energy_above_the_free_gas's_eV": 0.16, "gas's_wavenumbers_per_cm": [270, 330, 400, 450, 530, 1330, 1350, 1370, 1570, 1580, 3090, 3200, 3250, 3320], "gas's_bonds_Å": [1.072, 1.078, 1.083, 1.085], "nearest_contacts_Å": "H···O 2.09, H···O 2.17, H···O 2.17, H···O 2.21, H···Si 2.30, H···O 2.38", "gas's_Bader_charge": 0.01, "from_its_centre_to_the_untouched_film's_nearest_atom_Å": 2.17, "film's_largest_move_Å": "O 0.57", "film's_strain_energy_eV": 0.88, "film's_bonds_changed": "none", "gas's_atoms_from_its_centre_Å": "C 0.00 0.00 0.00; H 0.28 0.14 -1.03; H -0.68 -0.82 -0.03; H -0.50 0.88 0.40; H 0.86 -0.23 0.62", "film's_atoms_within_4_Å_of_that_centre": "O -2.57 0.16 -0.40; O 2.49 0.21 -0.86; O 0.90 2.44 -1.00; O 1.09 -2.31 1.21; Si 2.23 1.74 -0.42; O -1.71 -1.89 1.45; O 2.13 1.85 1.19; Si -0.46 -2.84 1.04; O -1.40 1.81 -2.23; Ti -2.91 -0.48 1.29; Si -2.72 1.42 -1.37; O -2.26 0.85 2.36; O -0.60 -3.29 -0.52; Si 0.04 2.55 -2.35; O -1.12 -2.00 -2.81; O 2.55 -2.24 -1.92; Ti 3.65 -1.06 -1.07"}}, "barrier_to_diffusion_eV": {"r²SCAN+rVV10": 1.87, "rev-vdW-DF2": 1.92, "PBE0-D3(BJ)": 1.84, "r²SCAN": 1.87}, "the_step_across_that_top_in_r²SCAN+rVV10": {"gas's_move_Å": 5.2, "film's_largest_move_Å": 0.5, "smallest_ring_found_that_the_gas_passes_through": "Ti₃Si₄O₇", "top_above_the_minima_on_its_two_sides,_at_the_relaxations'_settings_eV": [1.46, 1.61]}}, "cell 4": {"search": "The potential tried 73 windows and relaxed 53 hops among 38 sites, in 43,276 force calls. The path repeats after 11.6 Å. DFT was run at 1 of its 4 tops, and at 3 of rival paths.", "highest_top": {"energy_above_the_free_gas_eV": {"r²SCAN+rVV10": 1.8, "rev-vdW-DF2": 1.91, "PBE0-D3(BJ)": 1.79, "r²SCAN": 2.11}, "r²SCAN+rVV10": {"it_is": "a converged saddle", "zero-point_energy_above_the_free_gas's_eV": 0.14, "gas's_wavenumbers_per_cm": [230, 290, 340, 460, 500, 1320, 1350, 1370, 1550, 1600, 3070, 3180, 3200, 3260], "gas's_bonds_Å": [1.079, 1.085, 1.086, 1.086], "nearest_contacts_Å": "H···O 2.20, H···O 2.27, H···O 2.28, H···O 2.32, H···O 2.32, H···O 2.40", "gas's_Bader_charge": 0.0, "from_its_centre_to_the_untouched_film's_nearest_atom_Å": 1.79, "film's_largest_move_Å": "O 1.03", "film's_strain_energy_eV": 1.27, "film's_bonds_changed": {"broken": {"Ti–O": 1}, "made": {"Ti–O": 1}}, "gas's_atoms_from_its_centre_Å": "C 0.00 0.00 0.00; H -0.18 1.04 0.24; H -0.73 -0.32 -0.74; H -0.05 -0.58 0.92; H 0.97 -0.16 -0.46", "film's_atoms_within_4_Å_of_that_centre": "O 0.13 2.01 -1.79; O -1.94 -1.93 0.41; O 1.92 2.02 0.34; O -2.76 0.65 0.85; O 0.65 -2.75 0.98; Si 1.65 2.20 -1.24; O 2.94 -0.93 0.16; Si -0.73 -3.00 0.14; Si -3.03 -0.79 0.18; Ti 3.09 0.69 0.91; O -0.30 -3.05 -1.42; O -1.30 2.80 1.43; O 2.61 1.12 -1.96; O -3.11 -0.41 -1.47; Si -2.51 1.85 1.93"}}, "barrier_to_diffusion_eV": {"r²SCAN+rVV10": 2.15, "rev-vdW-DF2": 2.22, "PBE0-D3(BJ)": 2.15, "r²SCAN": 2.18}, "the_step_across_that_top_in_r²SCAN+rVV10": {"gas's_move_Å": 4.9, "film's_largest_move_Å": 0.4, "smallest_ring_found_that_the_gas_passes_through": "Ti₄Si₄O₈", "top_above_the_minima_on_its_two_sides,_at_the_relaxations'_settings_eV": [1.48, 1.2]}}, "cell 5": {"search": "The potential tried 72 windows and relaxed 28 hops among 32 sites, in 28,776 force calls. The path repeats after 11.8 Å. DFT was run at 1 of its 3 tops, and at 2 of rival paths.", "highest_top": {"energy_above_the_free_gas_eV": {"r²SCAN+rVV10": 1.51, "rev-vdW-DF2": 1.74, "PBE0-D3(BJ)": 1.55, "r²SCAN": 1.82}, "r²SCAN+rVV10": {"it_is": "a converged saddle", "zero-point_energy_above_the_free_gas's_eV": 0.15, "gas's_wavenumbers_per_cm": [240, 330, 390, 450, 490, 1350, 1350, 1360, 1580, 1580, 3070, 3190, 3230, 3320], "gas's_bonds_Å": [1.072, 1.081, 1.082, 1.089], "nearest_contacts_Å": "H···O 2.19, H···O 2.20, H···O 2.21, H···O 2.26, H···O 2.36, H···O 2.39", "gas's_Bader_charge": 0.01, "from_its_centre_to_the_untouched_film's_nearest_atom_Å": 1.74, "film's_largest_move_Å": "O 1.15", "film's_strain_energy_eV": 0.78, "film's_bonds_changed": "none", "gas's_atoms_from_its_centre_Å": "C 0.00 0.00 0.00; H -0.48 0.97 -0.07; H 0.22 -0.37 -1.00; H -0.71 -0.63 0.49; H 0.92 0.03 0.59", "film's_atoms_within_4_Å_of_that_centre": "O -1.13 -2.16 -1.23; O 0.30 1.55 2.33; O 0.91 2.67 -0.17; O -0.23 1.65 -2.32; O -0.21 -2.66 1.22; O -1.21 -0.56 2.62; Si 1.20 2.10 -1.67; O 2.28 0.91 -1.70; Si -0.13 -3.04 -0.33; Si 1.05 2.66 1.45; O -2.97 -0.09 -1.33; O 1.40 -2.87 -0.80; Si -2.67 -1.70 -1.04; Si -0.79 0.83 3.28; Si -0.88 -2.16 2.59; O 3.44 -1.15 -0.65"}}, "barrier_to_diffusion_eV": {"r²SCAN+rVV10": 1.9, "rev-vdW-DF2": 2.07, "PBE0-D3(BJ)": 1.94, "r²SCAN": 1.94}, "the_step_across_that_top_in_r²SCAN+rVV10": {"gas's_move_Å": 6.2, "film's_largest_move_Å": 0.7, "smallest_ring_found_that_the_gas_passes_through": "Si₇O₇", "larger_ring_found_around_the_gas_at_the_top": "TiSi₇O₈", "top_above_the_minima_on_its_two_sides,_at_the_relaxations'_settings_eV": [1.73, 1.57]}}}, "notes_on_the_results": {"doubts": ["The search in cell 2 stopped at its limit, so a lower path is more likely to have been missed there.", "At cell 3's lowest site, the film has settled 0.09 eV below its first form, even with the gas taken out, so that energy counts from the settled film."]}, "run_times": ["r²SCAN+rVV10 relaxation and vibrations of the free gas, in VASP (5 atoms): 632 s on 16 vCPUs (Intel Xeon).", "single points in r²SCAN+rVV10, then rev-vdW-DF2, then r²SCAN, then PBE0-D3(BJ), in VASP, 17 runs (5 to 113 atoms): 166 to 4,958 s each on 16 vCPUs (AMD EPYC, Intel Xeon).", "r²SCAN+rVV10 relaxation of the film alone, in VASP, 11 runs (108 atoms): 319 to 1,800 s each on 16 vCPUs (AMD EPYC, Intel Xeon).", "the search for sites and paths with the learned potential PET-MAD-S 1.6, 5 runs (113 atoms): 4,161 to 8,177 s each on 16 vCPUs (AMD EPYC).", "r²SCAN+rVV10 relaxation of the gas at a site, in VASP, 13 runs (113 atoms): 257 to 1,308 s each on 16 vCPUs (AMD EPYC, Intel Xeon).", "r²SCAN+rVV10 search for the saddle at a top, in VASP, 34 runs (113 atoms): 559 to 3,211 s each on 16 vCPUs (AMD EPYC, Intel Xeon).", "r²SCAN+rVV10 relaxations from both sides of the highest top, in VASP, 5 runs (113 atoms): 2,352 to 4,162 s each on 16 vCPUs (AMD EPYC, Intel Xeon).", "single points in r²SCAN+rVV10, in VASP, 10 runs (108 atoms): 392 to 1,241 s each on 16 vCPUs (AMD EPYC, Intel Xeon).", "r²SCAN+rVV10 vibrations of the gas in the held film, in VASP, 10 runs (113 atoms): 1,637 to 3,414 s each on 16 vCPUs (AMD EPYC, Intel Xeon)."]}